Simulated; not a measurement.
{"fragment": "CH2", "formula": "CH2", "covered_by": "Si*, 20 in the cell, or 12.6 a nm²", "face": "MnP-type RhSi(011)", "about": "Part of a network of reactions for the thermal atomic layer deposition of RhSi on itself. The slab was cut from the crystal at rev-vdW-DF2's lattice (a = 5.570, b = 3.107, c = 6.393 Å), and is 7.0 Å thick, with its lowest 50% of atoms held and Si outermost. In rev-vdW-DF2 it had the lowest surface energy of 38 endings of 9 low-index faces that aren't polar, each in its smallest cell, at chemical potentials midway between those of the film's equilibria with its two neighbouring solids. In rev-vdW-DF2's tests of this slab with Cl, CO and an adatom, a finer k-mesh than the energies' moved an energy of adsorption by up to 0.02 eV (1.2%), and more held layers by 0.05 eV (3.8%), where the percentages are of those energies' mean size. The film is taken to be this form of the crystal, though it may grow in another, or be amorphous.", "method": "Plane-wave PAW DFT in our DFT code. rev-vdW-DF2 made the structures and vibrations, from starts that learned potentials proposed, and r²SCAN+rVV10, optB88-vdW and RPBE are single points on those structures. optB88-vdW is close kin to rev-vdW-DF2, so their agreement shows little. RPBE has no dispersion, so it binds large fragments too weakly, to the slab and to each other. A star marks what is adsorbed. Energies are electronic, with no zero-point energy unless they say so. PET-MAD ran with D3 dispersion. The slab is Rh48Si48, with its lowest 48 atoms held, in a cell of 1.58 nm² by 25 Å, with a dipole correction. Its k-mesh is 2×2 shifted for structures and 2×2 shifted for energies, which are extrapolated from a Gaussian smearing of 0.2 eV. Each energy had a search for lower electronic states. rev-vdW-DF2's also tested for a magnet, and the other methods have spin only where it found one. In a bond or a structure the slab's atoms are marked (s) and the layer's (l), and z is from the slab's highest atom under the layer alone. Atoms count as bonded within 1.22 times the sum of their covalent radii plus 0.1 Å, and hollows of different stacking aren't told apart. Wavenumbers are with the slab held still, so by the reduced mass the stretch of a bond to one of its atoms is too low, by up to about half where that atom is much the lighter. The layer is held still too, so the stretch of a heavy atom's bond to one of its light atoms can be several times too low. The layer serves as the surface. Its atoms stay near their places in the lowest arrangement found in which all touch the slab, and none of the slab's moves by over about 1.8 Å. Each energy is taken against that layer alone. Whatever the equation names is added to the whole layer. Whether such a layer would form, or last at a process's temperature, isn't tested here.", "the_layer_alone_in_rev-vdW-DF2": {"copies_by_their_bonds": {"Si to 2 Rh and 1 Si": 8, "Si to 1 Rh and 1 Si": 7, "Si to 1 Si": 3, "Si to 2 Rh": 1, "Si to 1 Rh and 2 Si": 1}, "contacts_of_bonding_length_between_copies": {"Si–Si": 27}}, "known_errors": ["Against 9 binding energies of H, O and small molecules on Ru, Rh and Ir, derived from measurements, the mean absolute error was 0.33 eV (29% of the mean size) in rev-vdW-DF2, 0.49 (43%) in r²SCAN+rVV10, 0.33 (29%) in optB88-vdW and 0.29 (25%) in RPBE. In rev-vdW-DF2, all of them were too strong. RPBE's error is mostly that of NH₃ and two alkanes, which it binds too weakly or not at all. In rev-vdW-DF2, 7 differences between them of over 0.2 eV (0.61 on average) were 25% off, and 100% had the right sign. So rev-vdW-DF2 missed our pass mark (0.2 eV and 25%, with differences under 50% off and 85% right in sign). Trends between faces are barely tested. No measured case had a halogen, a precursor or a large ligand, or was on Mo or a compound.", "That check is of clean faces. Among spectators only two values were checked, water's binding among O on Ru and CO's barrier to burning among O on Rh (with 0.44 of a layer, against the measured 0.5), and the mean absolute error was 0.18 eV (20% of the mean size) in rev-vdW-DF2, 0.33 (37%) in r²SCAN+rVV10, 0.18 (21%) in optB88-vdW and 0.27 (30%) in RPBE. These are too few for a pass.", "A lower arrangement may exist. A fragment that is no step's reactant has seldom had such a start.", "Of 161 random states and tops on covered faces, a search twice as long from another seed found one lower by over 0.1 eV for 29 (18%), by 1.12 eV at most, and only a higher one for 25. It found one for 1 of the 2 that had none.", "In 14 random cases with no spin in the narrower cells, VASP's r²SCAN+rVV10 gave the saddles' heights over their two ends within 0.008 eV of this program's on average (1.0% of their mean size), and 0.04 eV at worst."], "search": "The learned potential PET-MAD relaxed 32 starts, and then 16 changes to the lowest. Another learned potential relaxed the lowest again, with more starts. DFT relaxed 5 of the proposed structures.", "reaction": "CH4(g) → CH2* + H2(g)", "its_energy_eV": {"covered": {"rev-vdW-DF2": 0.18, "r²SCAN+rVV10": 0.1, "optB88-vdW": 0.15, "RPBE": 0.59, "range": "0.49 eV, 192% of their mean size (0.08 eV without RPBE)", "signs": "agree"}, "clean": {"rev-vdW-DF2": 0.91, "r²SCAN+rVV10": 0.94, "optB88-vdW": 0.91, "RPBE": 1.33}}, "rise_from_the_clean_face_eV": {"rev-vdW-DF2": -0.73, "r²SCAN+rVV10": -0.85, "optB88-vdW": -0.76, "RPBE": -0.74, "range": "0.12 eV, 16% of their mean size (0.12 eV without RPBE)", "signs": "agree"}, "in_rev-vdW-DF2": {"bonded": "C to 2 Si", "bonded_on_the_clean_face": "C to 1 Rh and 1 Si", "bonds_to_the_slab_Å": {"C1–Si(l)": [1.91, 1.91]}, "own_bonds_Å": {"C1–H2": 1.1, "C1–H3": 1.1}, "bader_charge_e": -1.24, "bader_charges_e": {"C1": -1.31, "H2": 0.04, "H3": 0.04}, "work_function_eV": {"the_layer_alone": 4.66, "with_it": 4.49}, "wavenumbers_cm-1": "188 498 548 628 908 950 1336 2933 2991", "structure_Å": "C1 0.00 0.00 3.05; H2 0.61 -0.76 3.58; H3 -0.70 0.45 3.78; Si(l) 1.21 1.31 2.35; Si(l) -1.02 -0.79 1.64"}, "run_times": ["a search for a fragment's layers with the learned potential PET-MAD (132 atoms): 6,828 s on 16 vCPUs (AMD EPYC).", "anneals by molecular dynamics, and relaxations with a learned potential, and not DFT (116 atoms): 104 s on one shared H100.", "relaxations with a learned potential, and not DFT, 2 runs (116 to 119 atoms): 1 to 8 s each on one shared H100.", "rev-vdW-DF2 relaxation of a slab in our DFT code, 10 runs (116 to 119 atoms): 104 to 294 s each on 16 vCPUs (AMD EPYC, Intel Xeon).", "rev-vdW-DF2 single point on a slab in our DFT code, with a search for lower electronic states, 4 runs (116 to 119 atoms): 42 to 407 s each on 16 vCPUs (AMD EPYC, Intel Xeon).", "a search for a fragment's poses with the learned potential PET-MAD (119 atoms): 239 s on 16 vCPUs (Intel Xeon).", "r²SCAN+rVV10 single point on a slab in our DFT code, with a search for lower electronic states, 2 runs (116 to 119 atoms): 243 to 406 s each on 16 vCPUs (AMD EPYC, Intel Xeon).", "optB88-vdW single point on a slab in our DFT code, with a search for lower electronic states, 2 runs (116 to 119 atoms): 49 to 121 s each on 16 vCPUs (AMD EPYC, Intel Xeon).", "RPBE single point on a slab in our DFT code, with a search for lower electronic states, 2 runs (116 to 119 atoms): 36 to 90 s each on 16 vCPUs (AMD EPYC, Intel Xeon).", "rev-vdW-DF2 force constants of an adsorbate by finite differences in our DFT code (119 atoms): 888 s on 16 vCPUs (Intel Xeon)."]}